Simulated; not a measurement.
{"formula": "Bi3InS6", "space_group": "R3m", "property": "point defect", "of": {"defect": "S vacancy", "site": ["S", "3a", 0, 0, 0.41]}, "method": {"name": "r²SCAN+rVV10 supercell at one k-point, searched from several starting structures in PBEsol, corrected for its size, and set against HSE06's band edges", "program": "VASP 6.6.1, with our DFT code for the band edges and the permittivity, and pydefect 0.10.1 for the correction", "known_error": "Seven anion vacancies' levels were 0.6 eV from measured ones on average; formation energies were 0.5 eV off for Schottky and Frenkel pairs, nearly all in halides, and a like calculation of neutral oxygen vacancies was 0.8 eV off."}, "notes": ["The remaining notes are on the crystal's structure and ground state.", "The ground state's two gaps alone don't show whether spin–orbit coupling has inverted the bands.", "Without spin–orbit coupling, the gap in r²SCAN+rVV10 of a compound of Pb, Bi or Po can be far wider than the real one, as it is in PbTe and Bi₂Te₃.", "With spin–orbit coupling a gap in r²SCAN+rVV10 is usually too narrow, unless the bands are inverted, so it needn't be nearer the real one than the gap without."], "caution": "Some of these results are doubtful; see the notes after them.", "structure": {"cell": {"a": 3.96, "c": 55.661}, "sites": [["Bi", "3a", 0, 0, 0], ["Bi", "3a", 0, 0, 0.1031], ["Bi", "3a", 0, 0, 0.5041], ["In", "3a", 0, 0, 0.6022], ["S", "3a", 0, 0, 0.197], ["S", "3a", 0, 0, 0.2993], ["S", "3a", 0, 0, 0.41], ["S", "3a", 0, 0, 0.6927], ["S", "3a", 0, 0, 0.8034], ["S", "3a", 0, 0, 0.915]], "relaxed_in": "r²SCAN+rVV10", "starting_structure": "a calculated one, made by putting other elements into a structure from the Materials Project or the Crystallography Open Database and relaxing it with the learned potential PET-OMat"}, "values": {"host_band_gap_eV": 1.46, "stable_charges": null, "transition_levels": [{"charges": "+2/+1", "above_valence_band_eV": null, "below_conduction_band_eV": null}], "formation_energy_with_fermi_level_at_valence_band_top_eV": {"+2": -1.01, "+1": null}, "formation_energy_with_fermi_level_in_mid_gap_eV": 0.45, "growth_for_these_energies": {"favours_the_defect": "most", "chemical_potentials_from_elements_at_0_K_eV": {"S": -0.76}, "in_equilibrium_with": ["the phases into which the crystal would decompose, in its place", "elemental Bi", "solid Bi₂S₃ from the Materials Project"]}, "opposite_growth": {"chemical_potentials_from_elements_at_0_K_eV": {"S": 0.0}, "in_equilibrium_with": ["the phases into which the crystal would decompose, in its place", "elemental S"], "adds_to_formation_energy_eV": 0.76}}, "ground_state": {"method": "r²SCAN+rVV10", "program": "our DFT code", "energy_above_hull_meV_per_atom": 42, "magnetic_order": "none"}, "notes_on_the_results": {"notes": ["Charges from +2 to 0 were calculated, in a supercell of 70 atoms whose images lie 10.5 Å apart. There, at one mean-value k-point, away from Γ, VASP relaxed nine defect structures with PBEsol, and then, with r²SCAN+rVV10, the best at each charge that the defect held. A relaxation stops, often at its first step in the second functional, once it is predicted to gain under 4 meV more in the first or 8 meV in the second, and that gain is counted. One that runs out of steps may have up to 50 meV left. The size correction (after Kumagai and Oba) uses a static permittivity taken as 10 to 63 by axis. In our DFT code's perturbation theory with r²SCAN a polar vibration is too near zero in frequency to fix the permittivity, and that vibration is taken as real and very soft. Of three sites it is on the one that is lowest at a charge of +2, by 0.59 and 0.63 eV in PBEsol. Its other charges were started only there, and on another site its levels may differ. Of the six sites that S has, only three were calculated.", "Aligned by the mean electrostatic potential, HSE06's valence-band top lies 0.24 eV below r²SCAN+rVV10's, and its conduction-band bottom 0.05 eV above r²SCAN+rVV10's, whose gap is 1.17 eV with the supercell's settings. These values leave out spin–orbit coupling, which narrows the ground state's gap by 0.59 eV. Unless it is said below, a deep level stays put while those edges move, so its depth changes by that edge's shift.", "The level (+2/+1) isn't settled: at a charge of +1, the search for a trapped electron found only one that has at most a quarter of its orbital on any one atom, and whose depth this method can't give. Such a carrier can still be a small polaron that one atom shares with its neighbours. By r²SCAN or r²SCAN+rVV10, with the self-interaction taken out, most that we examined had over two thirds of their orbital on seven atoms. Whatever that state's energy, the charges +2 and 0 cross 0.97 eV above the valence-band top and 0.49 eV below the conduction-band bottom.", "At a charge of +2, its 3 nearest Bi (at first 2.72 Å away) move about 0.1 Å outwards. At a charge of 0, its 3 nearest Bi (at first 2.72 Å away) move about 0.15 Å inwards.", "These energies put the crystal 42 meV per atom above its competing phases of other formulas, so it is taken as level with them, which narrows the chemical potentials' range or fixes them.", "No run was made at a negative charge, since the search stops where PBEsol shows no level of the defect's own for more electrons, so such a state isn't ruled out.", "These further numbers aren't settled. A state at a charge of +1 isn't counted, since a carrier might trap itself more deeply. If it is counted, then by r²SCAN+rVV10's own states, at +2, +1 and 0, the metastable (+2/+1) lies 0.39 eV below the conduction-band bottom. At a charge of +1 the search for a trapped electron found one that is bound by 0.45 eV, but only 18% of it lies on its leading atom. The distortion that traps the electron costs 0.39 eV, so that its light would peak at 0.62 eV.", "Whether a charge more negative than +1 is stable isn't known, since that turns on an energy that this method can't give.", "These numbers aren't settled, and are only for information. The charges that came out stable are +2 and 0. With the Fermi level at the valence-band top, the formation energy came out at 0.43 eV or less at a charge of +1 and 0.92 eV at 0. A bound isn't a run's energy, but that of the next charge with a weakly bound carrier added. Counted from the valence-band top, the runs put the level (+2/0) at 0.97 eV.", "With the Fermi level less than 0.51 eV above the valence-band top its energy is below zero, so it would form until it had pushed the Fermi level back.", "The remaining notes are on the crystal's structure and ground state.", "The crystal's relaxation moved far from the starting structure."]}, "run_times": {"this_property": ["Our DFT code, r²SCAN single point, 2 runs (10 atoms): 7 s (49 k-points) and 13 s (196 k-points) on 4 vCPUs (AMD EPYC).", "Our DFT code, r²SCAN single point with band energies, 3 runs (10 atoms, 49 k-points): from 7 s (bands at 6 k-points) to 22 s (bands at 42 k-points) on 4 vCPUs (AMD EPYC), summing to 39 s.", "Our DFT code, HSE06 single point with band energies (10 atoms, 64 k-points, bands at 4 k-points): 2.5 min on 16 vCPUs (Intel Xeon).", "Our DFT code, r²SCAN single point with band energies (10 atoms, 100 k-points, bands at 4 k-points): 30 s on 4 vCPUs (AMD EPYC 7R43).", "Our DFT code, r²SCAN DFPT Γ-point phonons, permittivity and Born charges with their ground state (10 atoms, 121 k-points, further k-points of its own for the field's response): 45 s on 16 vCPUs (AMD EPYC).", "pydefect, finite-size charge corrections, 14 runs: 2 to 8 s each on 4 vCPUs (AMD EPYC), summing to 51 s.", "Its runs, timed or not, include those on the perfect crystal, and any on an element, but not those behind its hull of competing phases."]}}